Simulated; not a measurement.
{"property": "hyperfine couplings of a paramagnetic defect, as ESR and ENDOR would see them", "host": "α-quartz SiO₂", "formula": "SiO2", "defect": "As on a site of Si next to an interstitial O", "symbol": "As_Si–O_i", "charge": 0, "spin_S": "1/2", "method": "Every coupling is calculated by DFT, and not measured, in the plane-wave PAW program VASP 6.6.1 (a patched build), with the tensors as in Szász, Hornos, Marsman and Gali (Phys. Rev. B 88, 075202). Each is under its method's name: the screened hybrid HSE06; DD-PBE0, an unscreened hybrid with a share of 1/ε∞ = 0.417 of exact exchange (with ε∞ from r²SCAN in our DFT code); the meta-GGA r²SCAN; or the GGA PBEsol. With less exact exchange a trapped carrier tends to spread further. The cell has 144 sites, on r²SCAN's lattice from our DFT code, with the Γ point alone, a cutoff of 400 eV and the PAW files As_GW, O and Si_GW. The starting structure and the spin came from an earlier search over sites, shapes and spins, in r²SCAN and HSE06 in our DFT code. HSE06 relaxed it at that spin, aiming at forces under 0.05 eV/Å. Each method was then made self-consistent at that one structure and spin, from HSE06's orbitals. The contact term includes VASP's perturbative term for the core's polarisation at O, which VASP finds with a GGA's potential in every method. It leaves out the frozen core's polarisation at As and Si. The calculation is scalar-relativistic, with no spin–orbit coupling, and so has no g shift and no orbital term. It has no vibrations either. Nuclear spins, moments and abundances are from EasySpin's table, after Stone (IAEA INDC(NDS)-0658 and 0650).", "lab_check": "For nuclei other than transition-metal guests' own, the method passed its check against 73 measured couplings of 45 centres: HSE06's median error in a coupling's size was 7%, with 65 within 30%. DD-PBE0's was 7%, r²SCAN's 10% and PBEsol's 19%. HSE06's median error in 16 measured quadrupole couplings' sizes was 8%, and 58 of 71 centres had the point group of their source's model. Signs weren't checked, and many of the measured values were read from abstracts or from others' tables. Another 8 measured centres have no finished calculation.", "known_error": "In tests in HSE06 on a few centres, the largest coupling of the atom with the most spin changed by up to 7% in a cell twice as large (5 centres, in SiC, AlN, Si₃N₄ and HfO₂), by up to 3% with a higher cutoff and finer grids (9 centres), and by under 1% when relaxed further (10). In the first two of those tests, weaker couplings changed by up to 11% and 6%. All of those were at the Γ point. For five more centres in smaller cells of InGaZnO₄, In₂O₃ and ZnO, three of them at a mean-value point, the higher cutoff and finer grids changed none by over 4%. In narrower gaps the spin reaches further, and the errors are larger: for Se⁺ in Si, in PBEsol, 512 sites on a mesh changed the nearest Si's coupling by about 20%, and a weaker one by over a factor of two. Each PAW file was tested on a few small radicals or free ions, against all-electron X2C in PySCF in the same functional, with the coupling's operator by our own code. Each isotope below has VASP's error in a for the worst test with s-like spin, and for the worst with pure p or d spin, whose a comes from polarisation alone, where there was such a test. Those errors are percentages of the all-electron HSE06 value, and a positive one lies on the side away from zero. With p or d spin, much of r²SCAN's and PBEsol's difference from HSE06 in a is this error in the core's treatment, so b and the atoms' spins compare the functionals more fairly. The field gradients weren't tested in that way. Quadrupole couplings of B, Zn, Ga, Ge and In may be somewhat off. Searching 61 defects again, with three times the random moves, found a lower state at 7 of their 183 stable charges (4%).", "definitions": "Couplings are for H = S·A·I, with the state's whole spin S, and include the sign of the isotope's magnetic moment. The isotropic part a is the contact term. The axial part b is half of the dipolar principal value of largest size, so an axial tensor has a + 2b along its axis and a − b across it. At g = 2, 28.0 MHz splits a line by 1 mT. Vzz is the electric field gradient's principal value of largest size, and η is |Vxx − Vyy|/|Vzz|. In the methods other than HSE06, b and Vzz are from the principal values whose axes lie nearest to HSE06's. An atom's spin is the net spin, in electrons, of all the space that is nearer to it than to any other atom, so a vacancy's is shared among its neighbours. The parts by angular momentum are those within its PAW sphere, which misses much of a diffuse orbital and can take in some of a neighbour's. Places are in Å from the defect's middle. They and the axes are in the Cartesian frame of the primitive cell below. A small v is a vacancy.", "structure_in_HSE06": {"in_words": "One O lies between the sites, with 1 As at 1.72 Å and 4 O at 2.20 to 2.71 Å. One As lies on a 4-fold site of Si, with 5 O at 1.71 to 1.78 Å. Those two atoms are 1.72 Å apart.", "atoms_as_element_x_y_z_spin": ["O 0.28 0.81 -0.04 0.83", "As -0.28 -0.81 0.04 -0.02", "O -0.28 -2.02 -1.17 0.00", "O -1.21 -1.41 1.36 0.00", "O 1.30 -1.25 0.65 0.03", "O -1.66 0.01 -0.71 0.16", "O -3.02 0.20 -2.82 0.01"]}, "spin_on_all_atoms_by_element": {"HSE06": {"As": -0.02, "O": 1.02, "Si": 0.0}, "DD-PBE0": {"As": -0.02, "O": 1.03, "Si": 0.0}, "r²SCAN": {"As": -0.02, "O": 1.02, "Si": 0.0}, "PBEsol": {"As": -0.02, "O": 1.02, "Si": 0.0}}, "isotopes": {"¹⁷O": {"I": "5/2", "γ/2π_MHz/T": -5.774, "Q_barn": -0.0256, "natural_abundance_percent": 0.038, "tests_on_radicals": {"with s-like spin": {"all_electron_a_in_HSE06_MHz": -275, "VASP's_error_percent": {"HSE06": 3, "r²SCAN": 15, "PBEsol": 6}}, "with pure p spin": {"all_electron_a_in_HSE06_MHz": -58.8, "VASP's_error_percent": {"HSE06": 5, "r²SCAN": 69, "PBEsol": 19}}, "VASP's_error_in_b_in_HSE06_percent": 2}}, "⁷⁵As": {"I": "3/2", "γ/2π_MHz/T": 7.315, "Q_barn": 0.314, "natural_abundance_percent": 100.0, "tests_on_radicals": {"with s-like spin": {"all_electron_a_in_HSE06_MHz": 1127, "VASP's_error_percent": {"HSE06": 2, "r²SCAN": -3, "PBEsol": 3}}, "with pure p spin": {"all_electron_a_in_HSE06_MHz": -25.0, "VASP's_error_percent": {"HSE06": 43, "r²SCAN": 218, "PBEsol": -30}}, "VASP's_error_in_b_in_HSE06_percent": 1}}, "²⁹Si": {"I": "1/2", "γ/2π_MHz/T": -8.465, "natural_abundance_percent": 4.6832, "tests_on_radicals": {"with s-like spin": {"all_electron_a_in_HSE06_MHz": -416, "VASP's_error_percent": {"HSE06": 1, "r²SCAN": -5, "PBEsol": 2}}, "with pure p spin": {"all_electron_a_in_HSE06_MHz": -145, "VASP's_error_percent": {"HSE06": 3, "r²SCAN": -15, "PBEsol": 8}}, "VASP's_error_in_b_in_HSE06_percent": -1}}}, "about_the_shells": "No symmetry was imposed on the runs. The approximate point group has those of the crystal's operations that keep the nearby atoms within 0.07 Å (0.2 Å in a flexible network, if its bonds match), and the main spins and their couplings within 15%, in HSE06 or on a mesh if one was run. Spins and tensors are averaged over it, since the supercell and its k-point often have less symmetry than the defect. Where they split like nuclei by more than that, the group found is too low. A shell is the nuclei of one element that lie about as far from the defect's middle and whose principal values match within about 5% of the largest, by symmetry or by chance. Its values are their mean, and its place, neighbours and axis are those of one of them. Only the defect's own atoms, those with the most spin and the most strongly coupled are given, and none that lies nearly as close to the defect's image in the next cell. The values are for one frozen structure, whose spin can be gathered on fewer atoms than ESR finds. A real centre that hops or tunnels between like distortions shows their average, and one on another of the host's sites may differ.", "approximate_point_group": "C1", "shells": [{"nucleus": "¹⁷O", "count": 1, "role": "the defect's own and the one with the most spin in HSE06", "place_Å": "0.28 0.81 -0.04", "neighbours": "1 As at 1.72 Å", "spin_on_each_atom": {"HSE06": 0.829, "DD-PBE0": 0.88, "r²SCAN": 0.79, "PBEsol": 0.714}, "spin_in_its_sphere_in_HSE06": {"s": 0.01, "p": 0.688}, "isotropic_a_MHz": {"HSE06": -32.9, "DD-PBE0": -45.8, "r²SCAN": -80.6}, "core's_part_of_a_in_HSE06_MHz": 112, "axial_b_MHz": {"HSE06": -129, "DD-PBE0": -136, "r²SCAN": -125, "PBEsol": -110}, "principal_values_in_HSE06_MHz": [-292, 96.7, 96.1], "axis_of_b_in_HSE06": "0.91 -0.14 0.39", "quadrupole_coupling_eQVzz/h_MHz": {"HSE06": 11.6, "DD-PBE0": 12.2, "r²SCAN": 11.0, "PBEsol": 9.99}, "η_in_HSE06": 0.85}, {"nucleus": "⁷⁵As", "count": 1, "role": "the defect's own", "place_Å": "-0.28 -0.81 0.04", "from_the_nearest_atom_with_the_most_spin_Å": 1.72, "neighbours": "5 O at 1.71 to 1.78 Å", "spin_on_each_atom": {"HSE06": -0.021, "DD-PBE0": -0.023, "r²SCAN": -0.021, "PBEsol": -0.019}, "spin_in_its_sphere_in_HSE06": {"s": -0.007, "p": -0.015, "d": -0.005}, "isotropic_a_MHz": {"HSE06": -148, "DD-PBE0": -159, "r²SCAN": -127, "PBEsol": -140}, "axial_b_MHz": {"HSE06": -3.0, "DD-PBE0": -3.72, "r²SCAN": -2.78, "PBEsol": -1.92}, "principal_values_in_HSE06_MHz": [-154, -146, -144], "axis_of_b_in_HSE06": "0.08 0.98 -0.18", "quadrupole_coupling_eQVzz/h_MHz": {"HSE06": -53.0, "DD-PBE0": -51.8, "r²SCAN": -52.2, "PBEsol": -55.2}, "η_in_HSE06": 0.37}, {"nucleus": "¹⁷O", "count": 1, "place_Å": "-1.66 0.01 -0.71", "from_the_nearest_atom_with_the_most_spin_Å": 2.2, "neighbours": "1 Si at 1.62 Å and 1 As at 1.78 Å", "spin_on_each_atom": {"HSE06": 0.16, "DD-PBE0": 0.125, "r²SCAN": 0.181, "PBEsol": 0.218}, "spin_in_its_sphere_in_HSE06": {"s": 0.003, "p": 0.145}, "isotropic_a_MHz": {"HSE06": -17.2, "DD-PBE0": -23.0, "r²SCAN": -25.0, "PBEsol": -9.98}, "core's_part_of_a_in_HSE06_MHz": 24.9, "axial_b_MHz": {"HSE06": -30.4, "DD-PBE0": -25.0, "r²SCAN": -33.7, "PBEsol": -37.9}, "principal_values_in_HSE06_MHz": [-78.1, 13.7, 12.8], "axis_of_b_in_HSE06": "0.79 0.55 0.29", "quadrupole_coupling_eQVzz/h_MHz": {"HSE06": -6.4, "DD-PBE0": -6.83, "r²SCAN": -6.01, "PBEsol": -5.52}, "η_in_HSE06": 0.58}, {"nucleus": "¹⁷O", "count": 1, "place_Å": "1.30 -1.25 0.65", "from_the_nearest_atom_with_the_most_spin_Å": 2.4, "neighbours": "1 Si at 1.61 Å and 1 As at 1.75 Å", "spin_on_each_atom": {"HSE06": 0.03, "DD-PBE0": 0.023, "r²SCAN": 0.04, "PBEsol": 0.055}, "spin_in_its_sphere_in_HSE06": {"s": 0.001, "p": 0.028}, "isotropic_a_MHz": {"HSE06": -4.99, "DD-PBE0": -5.9, "r²SCAN": -6.86, "PBEsol": -2.92}, "core's_part_of_a_in_HSE06_MHz": 4.72, "axial_b_MHz": {"HSE06": -6.69, "DD-PBE0": -5.56, "r²SCAN": -8.27, "PBEsol": -10.2}, "principal_values_in_HSE06_MHz": [-18.4, 2.05, 1.34], "axis_of_b_in_HSE06": "-0.04 0.99 -0.14", "quadrupole_coupling_eQVzz/h_MHz": {"HSE06": -7.58, "DD-PBE0": -7.8, "r²SCAN": -7.26, "PBEsol": -6.9}, "η_in_HSE06": 0.24}, {"nucleus": "²⁹Si", "count": 1, "place_Å": "-2.06 1.07 -1.87", "from_the_nearest_atom_with_the_most_spin_Å": 2.98, "neighbours": "4 O at 1.61 to 1.62 Å", "spin_on_each_atom": {"HSE06": -0.003, "DD-PBE0": -0.003, "r²SCAN": -0.003, "PBEsol": -0.001}, "spin_in_its_sphere_in_HSE06": {"s": -0.001, "p": -0.002}, "isotropic_a_MHz": {"HSE06": 6.36, "DD-PBE0": 6.23, "r²SCAN": 7.02, "PBEsol": 6.63}, "axial_b_MHz": {"HSE06": -0.51, "DD-PBE0": -0.46, "r²SCAN": -0.55, "PBEsol": -0.65}, "principal_values_in_HSE06_MHz": [7.14, 6.6, 5.34], "axis_of_b_in_HSE06": "0.75 -0.16 0.65"}, {"nucleus": "²⁹Si", "count": 1, "place_Å": "2.26 -1.40 1.94", "from_the_nearest_atom_with_the_most_spin_Å": 3.57, "neighbours": "4 O at 1.60 to 1.61 Å", "spin_on_each_atom": {"HSE06": 0.0, "DD-PBE0": 0.0, "r²SCAN": 0.0, "PBEsol": 0.001}, "isotropic_a_MHz": {"HSE06": 2.16, "DD-PBE0": 2.02, "r²SCAN": 2.66, "PBEsol": 2.97}, "axial_b_MHz": {"HSE06": -0.28, "DD-PBE0": -0.28, "r²SCAN": -0.27, "PBEsol": -0.27}, "principal_values_in_HSE06_MHz": [2.53, 2.33, 1.6], "axis_of_b_in_HSE06": "-0.51 0.70 -0.51"}, {"nucleus": "²⁹Si", "count": 1, "place_Å": "-0.29 3.10 1.85", "from_the_nearest_atom_with_the_most_spin_Å": 3.02, "neighbours": "4 O at 1.61 to 1.62 Å", "spin_on_each_atom": {"HSE06": 0.0, "DD-PBE0": 0.0, "r²SCAN": 0.0, "PBEsol": 0.0}, "isotropic_a_MHz": {"HSE06": 0.06, "DD-PBE0": 0.04, "r²SCAN": 0.13, "PBEsol": 0.16}, "axial_b_MHz": {"HSE06": -0.46, "DD-PBE0": -0.48, "r²SCAN": -0.45, "PBEsol": -0.41}, "principal_values_in_HSE06_MHz": [-0.87, 0.55, 0.5], "axis_of_b_in_HSE06": "-0.17 0.76 0.63"}, {"nucleus": "²⁹Si", "count": 1, "place_Å": "2.23 3.40 0.11", "from_the_nearest_atom_with_the_most_spin_Å": 3.25, "neighbours": "4 O at 1.61 Å", "spin_on_each_atom": {"HSE06": 0.0, "DD-PBE0": 0.0, "r²SCAN": 0.0, "PBEsol": 0.0}, "isotropic_a_MHz": {"HSE06": 0.18, "DD-PBE0": 0.16, "r²SCAN": 0.25, "PBEsol": 0.27}, "axial_b_MHz": {"HSE06": -0.41, "DD-PBE0": -0.42, "r²SCAN": -0.41, "PBEsol": -0.39}, "principal_values_in_HSE06_MHz": [-0.65, 0.6, 0.58], "axis_of_b_in_HSE06": "0.56 0.83 0.03"}], "agreement_between_methods": {"about": "Each is against HSE06. The overlap is 1 − Σ|s − s′|/Σ(|s| + |s′|) over all atoms, and is 1 where their spins are the same. The counts and the mean are over the shells above that have a principal value of 5 MHz or more in HSE06, and the mean is of the changes' sizes, in the principal value whose axis lies nearest to that of HSE06's largest.", "DD-PBE0": {"overlap_of_the_atoms'_spins": 0.95, "shells_with_the_same_sign_of_a": "5 of 5", "same_strongest_shell": true, "mean_change_in_the_largest_principal_value_percent": 7}, "r²SCAN": {"overlap_of_the_atoms'_spins": 0.96, "shells_with_the_same_sign_of_a": "5 of 5", "same_strongest_shell": true, "mean_change_in_the_largest_principal_value_percent": 17}, "PBEsol": {"overlap_of_the_atoms'_spins": 0.89, "shells_with_the_same_sign_of_a": "5 of 5", "same_strongest_shell": true, "mean_change_in_the_largest_principal_value_percent": 14}}, "host_crystal": {"space_group": "P3_221", "primitive_cell_Å": ["4.9192 0.0000 0.0000", "-2.4596 4.2602 0.0000", "0.0000 0.0000 5.4160"], "supercell_matrix": [[-2, 1, 0], [-2, -3, 0], [2, 1, 2]], "nearest_image_Å": 13}, "run_times": ["a rough start in PBEsol or PBEsol+U, an HSE06 relaxation, and the couplings in HSE06 and then in the three other methods, in VASP (145 atoms): 6,732 s on 16 vCPUs (AMD EPYC)."]}